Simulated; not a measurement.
{"formula": "Y3Ga5O12", "space_group": "Ia-3d", "property": "point defect", "of": {"defect": "Si on Ga's site", "site": ["Ga", "24d", 0.375, 0, 0.25]}, "method": {"name": "HSE06 supercell at one k-point, with the atoms held where r²SCAN left them after a search in PBEsol, and corrected for its size", "program": "VASP 6.6.1, with our DFT code for the band gap and the permittivities, and pydefect 0.10.1 for the correction", "known_error": "Twenty donors' levels were 0.13 eV from measured ones on average, but the eight deeper than 0.1 eV were 0.3 off and the worst 1.2."}, "notes": ["Only the nearest neighbours are listed, so longer bonds may be left out.", "The remaining notes are on the crystal's structure and ground state.", "The gap in r²SCAN is typically 20 to 30% too narrow, by our tests."], "caution": "Some of these results are doubtful; see the notes after them.", "values": {"host_band_gap_eV": 5.35, "stable_charges": [1, 0], "transition_levels": [{"charges": "+1/0", "above_valence_band_eV": 5.32, "below_conduction_band_eV": 0.03, "kind": "shallow donor"}]}, "structure": {"cell": {"a": 12.282}, "sites": [["Y", "24c", 0.125, 0, 0.25], ["Ga", "16a", 0, 0, 0], ["Ga", "24d", 0.375, 0, 0.25], ["O", "96h", 0.0276, 0.0552, 0.6499]], "relaxed_in": "r²SCAN", "starting_structure": "a measured one from the Crystallography Open Database"}, "ground_state": {"method": "r²SCAN", "program": "our DFT code", "energy_above_hull_meV_per_atom": 0, "magnetic_order": "none"}, "notes_on_the_results": {"notes": ["Charges from +1 to −1 were calculated, in a supercell of 80 atoms whose images lie 10.6 Å apart. There, at one mean-value k-point, away from Γ, VASP relaxed ten defect structures with PBEsol, and then, with r²SCAN, the best at each charge that the defect held. A relaxation stops, often at its first step in the second functional, once it is predicted to gain under 4 meV more in the first or 8 meV in the second, and that gain is counted. One that runs out of steps may have up to 50 meV left. The size correction (after Kumagai and Oba) uses a static permittivity of 12.5. Of two sites it is on the one that is lowest at a charge of +1, by 0.81 eV in PBEsol. Its other charges were started only there, and on another site its levels may differ.", "VASP then ran HSE06 on two of the defect's structures and on the perfect cell, with the atoms held. Those are the states that were stable in r²SCAN or might become so, and the hybrid hasn't tested any other charge. The valence-band top is the perfect cell's highest level, moved by r²SCAN's step from its k-point to the true top, and the gap of 5.3 eV is HSE06's by our DFT code.", "As the Fermi level rises through the gap, the defect's charge goes from +1 to 0. (+1/0) is shallow: no deeper state of its electron was found, and a hydrogen-like model with a calculated band mass of 0.35 free-electron masses binds it by roughly 0.03 eV. No negative state was found to be stable in the gap.", "Counting from the valence-band top, the study from r²SCAN's energies, in the same gap, has (+1/0) shallow, about 0.03 eV from the conduction-band bottom by a hydrogen-like model.", "At a charge of +1, it has 4 O at 1.65 Å, where Ga had 4 O at 1.84 Å.", "In HSE06 some of the charge is in a band at a charge of 0, so that state is left out.", "These further numbers aren't settled. A state at a charge of 0 isn't counted, since some of the charge is in a band. If it is counted, then by HSE06's own states, at +1 and 0, (+1/0) lies 0.24 eV inside the conduction band. The energy of so spread an electron depends on the cell. At its one k-point, the perfect crystal's lowest empty level lies 0.54 eV above the conduction-band bottom, and the electron gains up to 0.14 eV by exchange with itself.", "A shallow level's depth isn't the hybrid's own, since the model takes its mass and permittivity from the study in r²SCAN. HSE06 often makes so wide a gap too narrow, by a few tenths of an eV or, in the widest, by over 2 eV, so levels may lie further from one edge or both than is given, and one just inside the true gap may be missed."]}, "run_times": {"this_property": ["Our DFT code, r²SCAN single point (80 atoms, 3×3×3 k-mesh): 10 s on 16 vCPUs (AMD EPYC).", "Our DFT code, HSE06 single point (80 atoms, 2×2×2 k-mesh): 2.6 min on 32 vCPUs (AMD EPYC).", "Our DFT code, r²SCAN single point with band energies (80 atoms, 3×3×3 k-mesh, bands at 4 k-points): 16 s on 16 vCPUs (AMD EPYC).", "Our DFT code, r²SCAN DFPT Γ-point phonons, permittivity and Born charges with their ground state (80 atoms, 3×3×3 k-mesh, further k-points of its own for the field's response): 7.0 min on 16 vCPUs (AMD EPYC).", "pydefect, finite-size charge corrections, 11 runs: 2 to 3 s each on 4 vCPUs (AMD EPYC), summing to 25 s.", "Its runs, timed or not, include those on the perfect crystal, and the semilocal search for the defect's structures."]}}